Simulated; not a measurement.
{"formula": "CaYSi4", "space_group": "I-4m2", "property": "electric field gradients and quadrupole couplings", "method": {"name": "r²SCAN", "program": "dft", "known_error": "In our tests on 74 crystals, 83 quadrupole couplings of various elements lay typically 10% from the measured ones, and within 25% four times in five, though small ones can be far off."}, "notes": ["The gradients are for atoms at rest. Vzz is the tensor's principal value of largest size. A coupling is the size of eQVzz/h, for the isotope's tabulated quadrupole moment Q (Stone, IAEA, INDC(NDS)-0833, 2021). A site's number counts its element's sites in the structure's order."], "caution": "Some of these results are doubtful; see the notes after them.", "structure": {"cell": {"a": 4.257, "c": 13.237}, "sites": [["Ca", "2a", 0, 0, 0], ["Y", "2c", 0, 0.5, 0.25], ["Si", "4e", 0, 0, 0.4126], ["Si", "4f", 0, 0.5, 0.6646]], "relaxed_in": "r²SCAN", "starting_structure": "a guess, made by putting other elements into another crystal's structure, and relaxing or resizing it with learned potentials"}, "values": {"sites": {"Ca": {"Vzz_1e21_V_per_m2": -0.48, "asymmetry": 0.0, "Vzz_axis": "along c", "isotope": "43Ca", "quadrupole_coupling_size_MHz": 0.476, "highest_NQR_line_MHz": 0.102}, "Y": {"Vzz_1e21_V_per_m2": -1.91, "asymmetry": 0.0}, "Si1": {"Vzz_1e21_V_per_m2": 2.68, "asymmetry": 0.97}, "Si2": {"Vzz_1e21_V_per_m2": 2.7, "asymmetry": 0.32}}}, "ground_state": {"method": "r²SCAN", "program": "dft", "energy_above_hull_meV_per_atom": 43, "magnetic_order": "none"}, "notes_on_the_results": {"notes": ["At Y, Si1 and Si2, a coarser mesh of k-points may change the gradient by up to a quarter, or by 0.04 × 10²¹ V/m² where it is small.", "Where the asymmetry is near 1, Vzz's sign and axis say little."]}, "run_times": {"this_property": ["r²SCAN single point with electric field gradients (6 atoms, 3,200 k-points): 9 s on 16 vCPUs (AMD EPYC).", "r²SCAN single point with electric field gradients (6 atoms, 1,728 k-points): 19 s on 4 vCPUs (AMD EPYC).", "Together these used 3.7 vCPU-minutes."]}}